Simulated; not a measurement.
{"what": "The passage of one Mg atom through monolayer 1H-WSe₂ with two neighbouring empty Se columns.", "series": ["Metals through monolayer 1H-WSe₂ with two neighbouring empty Se columns (the metal changes)", "Mg through openings in monolayer 1H-WSe₂ (the opening changes)"], "method": "Plane-wave PAW DFT in our DFT code, with a smooth cutoff about 450 eV, Gaussian smearing of 0.01 eV, a dipole correction and a search for lower electronic states at each minimum and top. Structures, and every value that names no other method, are from r²SCAN+rVV10 on Γ alone, at its own lattice constant. The values of HSE06+rVV10, rev-vdW-DF2, RPBE are single points at those structures, and not their own minima or saddles. HSE06's rVV10 has our DFT code's own fitted damping. RPBE has no dispersion. Each value under energies includes the change that r²SCAN+rVV10 gave on a Γ-centred 3×3 k-mesh. The periodic cell is neutral, with one guest, and the sheet free-standing, with no substrate, metal film or field. Energies are static, with no zero-point or thermal terms, and with collinear spin and no spin–orbit coupling.", "search": "The learned potential PET-MAD-S 1.6 proposed the structures: it dropped the atom on up to ten spots of each face (or of one, where they're alike) and put it at 16 random places in the sheet, all within 3.1 Å of the defect's middle, and relaxed 14 ways through, of which 2 had their minima relaxed in DFT. The minima and tops given here were then relaxed in r²SCAN+rVV10, with every atom free and the cell fixed, the tops by a climbing elastic band. The atom was also dropped into the widest channel in r²SCAN+rVV10 itself. The path is the lowest over all those hops, which may be joined through copies by symmetry. Hops that looked far lower than the highest weren't climbed. No search was made for a path on which one of the sheet's atoms goes on in the guest's place, so a lower route may exist. Bands were split at their relaxed dips, which then count as stops.", "lab_check": "The barriers are unchecked, as we found no measured one for a metal's passage through a known opening. Against related measurements, mostly on supported sheets or bulk crystals, r²SCAN+rVV10 missed two of our marks. Taking a top under the free atom's energy plus 0.3 eV as passable, it gave 4 of 5 reported outcomes (3 of them inferred with DFT's help), but not the only one that was blocked, Au at bilayer silica. For K on graphene it gave a binding 46% (0.46 eV) stronger, and a height just over 7% lower, than those on graphite, against marks of 25% and 7%. It met our marks on 6 bond lengths in graphene's holes (1.2% off on average; 4 are EXAFS fits of N-doped carbon powders) and on adatoms' sites and magnetism (5 of 6 right, but not Co's site).", "known_errors": "The search can miss a lower path or minimum. A second one, with other random starts and twice the effort, moved 5 of 58 random cases' barriers by over 0.1 eV: one down by 0.4 eV (53%), and four up by 8 to 14%. Another learned potential led DFT to a barrier over 0.1 eV lower in 2 of 27 (by 4 to 5%), and to such a deeper minimum in 1 of 28 (by 7% of its binding). Cells about twice as large moved 10 barriers by 0.05 eV on average (1.5% of their mean, but 45% of the smallest), and their binding energies by up to 7%, though the cases that depend most on the k-mesh weren't among them. In 4 cases VASP, on the same structures, differed by up to 0.02 eV in the barrier (at most 8%) and up to 0.13 eV in the binding energy (29% of that one).", "definitions": "A minimum counts if the guest has pulled none of the sheet's atoms from its place and lies within 3.9 Å of the defect's axis, or else only where no other was found. A landing is the lowest such one that an atom dropped from that side relaxed into, which can lie within the sheet, or at which the proposed paths stopped at over 2.2 Å from the middle on that side, if the way from there has the same top. A barrier is the path's top over that landing, so it leaves out the energy to get away again afterwards. The binding energy is the free atom's and the empty sheet's, less that of the deepest minimum that counts, which needn't lie on the path. A height is over the sheet's middle plane, as that lies about the atom. The solid metal is hcp Mg. Where the atom slides on from such a landing, over humps of under 0.1 eV, to a minimum that still lies over 0.2 Å on its side, that is the landing instead.", "empty_sheet": {"cell": "W27Se50", "unstrained_lattice_constant_A": 3.299, "faces_are_alike": true, "widest_straight_channel_radius_to_the_nuclei_A": 1.65, "cell_moment_muB": {"r²SCAN+rVV10": 0.0, "HSE06+rVV10": 0.0, "rev-vdW-DF2": 0.0, "RPBE": 0.0}, "highest_filled_and_lowest_empty_level_from_the_upper_vacuum_eV": {"r²SCAN+rVV10": [-5.37, -4.51], "HSE06+rVV10": [-5.61, -4.37]}, "about": "This is the lowest form that was found from starts near the plain cut. One whose atoms have hopped to other sites could be lower.", "largest_move_as_the_opening_relaxed_A": 0.38}, "free_atom_moment_muB": {"r²SCAN+rVV10": 0.0, "HSE06+rVV10": 0.0, "rev-vdW-DF2": 0.0, "RPBE": 0.0}, "outcome": "From above the atom can stop at a height of 2.0 Å, but a way that never rises more than 0.1 eV above that leads on to a minimum that is 0.23 eV lower, in r²SCAN+rVV10 on the coarser k-mesh. So that minimum is taken as the landing.", "energies": {"barrier_from_above_eV": {"r²SCAN+rVV10": 1.82, "HSE06+rVV10": 1.98, "rev-vdW-DF2": 1.74, "RPBE": 1.73}, "binding_energy_eV": {"r²SCAN+rVV10": 2.24, "HSE06+rVV10": 2.33, "rev-vdW-DF2": 1.62, "RPBE": 1.24}, "top_over_the_free_atom_eV": {"r²SCAN+rVV10": -0.42, "HSE06+rVV10": -0.34, "rev-vdW-DF2": 0.12, "RPBE": 0.49}, "deepest_minimum_over_the_solid_metal_eV": {"r²SCAN+rVV10": -0.42}, "top_over_the_solid_metal_eV": {"r²SCAN+rVV10": 1.39}, "deepest_minimum_over_an_adatom_on_the_perfect_sheet_eV": {"r²SCAN+rVV10": -1.97, "HSE06+rVV10": -2.02, "rev-vdW-DF2": -1.36, "RPBE": -1.29}, "top_over_an_adatom_on_the_perfect_sheet_eV": {"r²SCAN+rVV10": -0.16, "HSE06+rVV10": -0.04, "rev-vdW-DF2": 0.37, "RPBE": 0.43}}, "agreement": {"barrier_from_above": "The 4 functionals span 0.25 eV (14% of r²SCAN+rVV10's value), and agree on the sign.", "binding_energy": "The 4 functionals span 1.09 eV (49% of r²SCAN+rVV10's value), and agree on the sign.", "top_over_the_free_atom": "The 4 functionals span 0.91 eV (217% of r²SCAN+rVV10's value), and differ in sign."}, "rates": {"about": "log₁₀ of the passages a second of an atom at the upper landing, by Arrhenius's law with an assumed, and not calculated, attempt frequency of 10¹³ per second. It leaves out getting away on the far side, and the atom's leaving by easier ways.", "at_100_C": {"r²SCAN+rVV10": -11.6, "HSE06+rVV10": -13.7, "rev-vdW-DF2": -10.5, "RPBE": -10.4, "spread_in_decades": 3.4}, "at_400_C": {"r²SCAN+rVV10": -0.6, "HSE06+rVV10": -1.8, "rev-vdW-DF2": 0.0, "RPBE": 0.0, "spread_in_decades": 1.9}}, "landing_from_above": {"height_A": 1.98, "nearest_neighbours_A": {"Se": [2.59], "W": [2.73, 2.83, 2.85]}, "guest_hirshfeld_moment_muB": 0.0, "guest_bader_charge_e": 1.54, "sheet_bonds_opened": ["W–W from 2.80 to 3.33 Å", "Se–W from 2.67 to 3.97 Å"], "sheet_bonds_made": ["Se–W from 3.69 to 2.54 Å"], "largest_move_of_a_sheet_atom_A": 1.35, "cell_moment_muB": {"r²SCAN+rVV10": 0.0, "HSE06+rVV10": 0.0, "rev-vdW-DF2": 0.0, "RPBE": 0.0}, "highest_filled_and_lowest_empty_level_from_the_upper_vacuum_eV": {"r²SCAN+rVV10": [-4.94, -4.14], "HSE06+rVV10": [-5.2, -4.0]}}, "top_of_the_path": {"height_A": 3.62, "nearest_neighbours_A": {"Se": [2.6, 2.67]}, "guest_hirshfeld_moment_muB": 0.73, "guest_bader_charge_e": 0.96, "sheet_bonds_opened": ["Se–W from 2.67 to 3.91 Å"], "sheet_bonds_made": ["Se–W from 3.69 to 2.53 Å"], "largest_move_of_a_sheet_atom_A": 1.3, "cell_moment_muB": {"r²SCAN+rVV10": 0.0, "HSE06+rVV10": 0.0, "rev-vdW-DF2": 0.0, "RPBE": 0.0}, "highest_filled_and_lowest_empty_level_from_the_upper_vacuum_eV": {"r²SCAN+rVV10": [-4.81, -4.35], "HSE06+rVV10": [-5.09, -4.23]}, "energy_of_bending_the_sheet_alone_eV": 0.56}, "path": {"about": "From above to below, in r²SCAN+rVV10, without the finer mesh. Energies count from the landing from above, and the images' include the smearing's entropy.", "steps": [{"minimum_eV": 0.0, "height_A": 1.98, "nearest_neighbours_A": {"Se": [2.59], "W": [2.73, 2.83, 2.85]}}, {"hop": "climbed", "top_eV": 1.83, "images_height_A": [1.98, 3.05, 3.62, 3.35, 2.83, 1.75], "images_eV": [0.0, 1.36, 1.83, 1.67, 1.32, 0.33], "images_cell_moment_muB": [0.0, 0.0, 0.0, 0.0, 0.0, 0.0]}, {"minimum_eV": 0.32, "height_A": 1.67, "nearest_neighbours_A": {"Se": [2.55, 2.73], "W": [2.63, 2.98]}}, {"hop": "climbed", "top_eV": 1.07, "images_height_A": [1.67, 1.31, 1.06, 0.65, -0.0], "images_eV": [0.32, 0.67, 1.07, 0.95, 0.91], "images_cell_moment_muB": [0.0, 0.0, 0.0, 0.0, 0.0]}, {"minimum_eV": 0.91, "height_A": -0.0, "nearest_neighbours_A": {"W": [2.74, 2.76, 3.15, 3.18]}}, {"hop": "climbed", "top_eV": 1.07, "images_height_A": [-0.03, -0.64, -1.06, -1.3, -1.67], "images_eV": [0.93, 1.0, 1.07, 0.74, 0.32], "images_cell_moment_muB": [0, 0, 0, 0, 0]}, {"minimum_eV": 0.32, "height_A": -1.67, "nearest_neighbours_A": {"Se": [2.55, 2.72], "W": [2.63, 2.98]}}, {"hop": "a copy of another by symmetry", "top_eV": 1.83, "images_height_A": [-1.75, -2.83, -3.35, -3.62, -3.05, -1.98], "images_eV": [0.33, 1.32, 1.67, 1.83, 1.36, 0.0], "images_cell_moment_muB": [0.0, 0.0, 0.0, 0.0, 0.0, 0.0]}, {"minimum_eV": 0.0, "height_A": -1.98, "nearest_neighbours_A": {"Se": [2.59], "W": [2.73, 2.83, 2.85]}}], "crosses_this_far_from_the_axis_A": 3.6, "higher_paths_tops_eV": [2.08]}, "structures": {"about": "Cartesian positions in Å, from r²SCAN+rVV10, of the guest and of 24 of the sheet's atoms about its way.", "cell": [[14.846, 8.572, 0.0], [-14.846, 8.572, 0.0], [0.0, 0.0, 17.0]], "empty": ["W 2.13 -0.62 0.00", "Se 3.93 -1.40 1.64", "Se 3.93 -1.40 -1.64", "Se -3.95 1.44 1.66", "Se -3.95 1.44 -1.66", "W -0.66 -0.38 0.00", "W -2.23 2.23 0.00", "Se -2.43 4.16 1.64", "Se -2.43 4.16 -1.64", "W 0.53 2.15 0.00", "Se 2.18 1.26 1.67", "Se 2.18 1.26 -1.67", "W -0.82 5.17 0.00", "Se 0.76 4.10 1.64", "Se 0.76 4.10 -1.64", "W 3.99 2.30 0.00", "Se 5.69 1.42 1.65", "Se 5.69 1.42 -1.65", "W 2.43 5.15 0.00", "Se 4.08 4.21 1.65", "Se 4.08 4.21 -1.65", "W 0.82 -3.04 0.00", "Se -2.17 -1.25 1.72", "Se -2.17 -1.25 -1.72"], "landing_from_above": ["Mg -0.94 0.92 1.94", "W 2.22 -0.79 0.01", "Se 3.99 -1.44 1.72", "Se 3.96 -1.38 -1.67", "Se -3.93 1.45 1.67", "Se -3.90 1.50 -1.64", "W -0.33 -0.86 -0.17", "W -2.28 2.56 0.04", "Se -2.47 4.38 1.72", "Se -2.45 4.34 -1.68", "W 0.28 2.41 0.01", "Se 2.17 1.29 1.51", "Se 0.99 0.64 -1.74", "W -0.83 5.28 0.02", "Se 0.75 4.23 1.70", "Se 0.75 4.18 -1.67", "W 4.06 2.35 0.11", "Se 5.74 1.45 1.71", "Se 5.66 1.44 -1.61", "W 2.45 5.16 0.02", "Se 4.11 4.27 1.70", "Se 4.07 4.19 -1.61", "W 0.86 -3.22 -0.01", "Se -2.15 -1.35 1.64", "Se -2.22 -1.38 -1.75"], "top_of_the_path": ["Mg 1.54 2.54 3.60", "W 2.25 -0.86 -0.02", "Se 3.99 -1.47 1.70", "Se 3.98 -1.42 -1.71", "Se -3.93 1.46 1.64", "Se -3.91 1.49 -1.64", "W -0.33 -0.73 -0.13", "W -2.25 2.53 0.03", "Se -2.48 4.33 1.71", "Se -2.45 4.32 -1.67", "W 0.25 2.41 0.01", "Se 2.11 1.22 1.44", "Se 1.03 0.67 -1.74", "W -0.85 5.28 0.02", "Se 0.73 4.23 1.71", "Se 0.74 4.18 -1.65", "W 4.05 2.34 0.09", "Se 5.72 1.42 1.70", "Se 5.66 1.44 -1.61", "W 2.46 5.16 0.04", "Se 4.11 4.24 1.72", "Se 4.07 4.20 -1.61", "W 0.89 -3.20 0.00", "Se -2.10 -1.23 1.60", "Se -2.17 -1.32 -1.74"]}, "run_times": ["relaxation with r²SCAN+rVV10 in our DFT code (3 atoms): 8 s on 8 vCPUs (AMD EPYC).", "starting structures, relaxed by the learned potential PET-MAD-S 1.6 (77 atoms): 65 s on 4 vCPUs (AMD EPYC).", "r²SCAN+rVV10 relaxations in our DFT code, with searches for lower electronic states, 26 runs (77 to 78 atoms): 145 to 1,030 s each on 16 vCPUs (AMD EPYC, AMD EPYC 9755, Intel Xeon).", "a search for resting places and paths, by the learned potential PET-MAD-S 1.6 (78 atoms): 1,411 s on 8 vCPUs (Intel Xeon).", "r²SCAN+rVV10 climbing elastic band in our DFT code, with a search for lower electronic states at its top, 7 runs (78 atoms): 543 to 11,630 s each on 16 vCPUs (AMD EPYC, AMD EPYC 9755, Intel Xeon, Intel Xeon 6975P-C).", "single points in our DFT code, with searches for lower electronic states, by r²SCAN+rVV10, rev-vdW-DF2, RPBE, 4 runs (1 to 78 atoms): 26 to 1,806 s each on 16 vCPUs (AMD EPYC, AMD EPYC 9755, Intel Xeon).", "HSE06+rVV10 single point in our DFT code, started from r²SCAN+rVV10's, with searches for lower electronic states, 3 runs (1 to 78 atoms): 22 to 57 s each on one H100.", "single points in our DFT code, with searches for lower electronic states, by r²SCAN+rVV10 (77 atoms): 570 s on 16 vCPUs (AMD EPYC 9755).", "HSE06+rVV10 single point in our DFT code, started from r²SCAN+rVV10's, with searches for lower electronic states (77 atoms): 48 s on one H200.", "r²SCAN+rVV10 relaxation of the solid metal in our DFT code (2 atoms): 8 s on 8 vCPUs (AMD EPYC)."]}